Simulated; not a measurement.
{"formula": "Sr2MgAu3Ge4", "space_group": "P-4m2", "property": "plasma frequency and Fermi velocity", "method": {"name": "r²SCAN", "program": "The DFT code and BoltzTraP2 26.3.1", "known_error": "In our tests on 28 metals, its plasma frequencies missed the measured ones by 13% in the median and were mostly too high, most of all in the magnets Fe and FeSn, at 1.7 and 2.6 times the measured."}, "notes": ["BoltzTraP2 interpolated the bands from 252 irreducible k-points. The sums over the Fermi surface are at 300 K, without spin–orbit coupling. The plasma frequency is Drude's, unscreened. All electrons are taken to have one mean free path λ, which isn't calculated. Correlations that make electrons heavier are left out."], "structure": {"cell": {"a": 4.414, "c": 11.154}, "sites": [["Sr", "2g", 0, 0.5, 0.254], ["Mg", "1a", 0, 0, 0], ["Au", "1b", 0.5, 0.5, 0], ["Au", "2g", 0, 0.5, 0.6306], ["Ge", "1c", 0.5, 0.5, 0.5], ["Ge", "1d", 0, 0, 0.5], ["Ge", "2g", 0, 0.5, 0.8591]], "relaxed_in": "r²SCAN", "starting_structure": "a calculated one from the Alexandria database"}, "values": {"plasma_frequency_eV": 4.12, "rms_fermi_velocity_1e5_m_per_s": 6.27, "resistivity_times_mean_free_path_1e-16_ohm_m2": 20.4, "lowest_plasma_frequency_eV": 2.93, "highest_plasma_frequency_eV": 4.61, "resistivity_times_mean_free_path_along_best_axis_1e-16_ohm_m2": 16.4, "resistivity_times_mean_free_path_along_worst_axis_1e-16_ohm_m2": 40.1}, "ground_state": {"method": "r²SCAN", "program": "dft", "energy_above_hull_meV_per_atom": 40, "magnetic_order": "none"}, "notes_on_the_results": {"notes": ["The plasma frequency is 4.61 eV in the ab plane and 2.93 along c, with a root mean square of 4.12. On their own k-mesh, these sums have 0.36 states per eV and atom at the Fermi level.", "The resistivity times λ is 16.4 × 10⁻¹⁶ Ω m² in the ab plane and 40.1 along c, with a harmonic mean of 20.4."]}, "run_times": {"this_property": ["r²SCAN single point with band energies (10 atoms, 196 k-points, bands at 50 k-points): 25 s on 4 vCPUs (AMD EPYC).", "r²SCAN single point with band energies, 4 runs (10 atoms, 196 k-points): from 15 s (bands at 105 k-points) to 34 s (bands at 320 k-points) on 16 vCPUs (AMD EPYC), summing to 98 s.", "BoltzTraP2, band interpolation and Boltzmann transport, 3 runs (10 atoms, 5 bands): from 5 s (105 irreducible k-points) to 6 s (252 irreducible k-points) on 4 vCPUs (AMD EPYC), summing to 17 s.", "Together these used 29 vCPU-minutes."]}}